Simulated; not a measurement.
{"formula": "RbEuPSe4", "space_group": "P2_1/m", "property": "magnetic ground state among collinear orders", "method": {"name": "r²SCAN+rVV10", "program": "dft", "known_error": "On compounds whose moments are Eu's in our tests, it told rightly whether a magnet has a net moment or is an antiferromagnet in 40 of 65, gave a net moment to 25 of the 51 antiferromagnets, and gave moments to all 6 that have no magnetic order. Its competing phases and elements may have used any of our builds. Put on one zero, their energies agreed within 0.13 meV per atom in nine of ten, but about one magnetic run in fifty ended in another state."}, "notes": ["The moments are spins alone, and a site's is that within a sphere whose radius is about 0.4 of its atom's shortest bond.", "r²SCAN can make the volume of a compound of divalent Eu 5% too small.", "r²SCAN puts europium's filled 4f states too high, so the real gap may be much wider than r²SCAN's."], "caution": "Some of these results are doubtful; see the notes after them.", "structure": {"cell": {"a": 6.745, "b": 6.962, "c": 9.283, "beta": 108.65}, "sites": [["Rb", "2e", 0.2212, 0.25, 0.4283], ["Eu", "2e", 0.273, 0.25, 0.9544], ["P", "2e", 0.6956, 0.25, 0.8091], ["Se", "2e", 0.8779, 0.25, 0.0544], ["Se", "2e", 0.8957, 0.25, 0.6628], ["Se", "4f", 0.4867, 0.5038, 0.7657]], "relaxed_in": "r²SCAN+rVV10", "starting_structure": "a calculated one, made by putting other elements into a structure from the Materials Project or the Crystallography Open Database and relaxing it with the learned potential PET-OMat"}, "values": {"magnetic_order": "antiferromagnetic", "kind_of_order_is_decided_in_this_method": false, "net_moment_μB_per_formula_unit": 0.0, "site_moments_μB": {"Eu": [6.84, -6.84]}, "list_of_orders": [{"order": "the ground state's order (spins opposed in half of the Eu–Eu pairs at 4.53 Å, half at 5.33 Å, none at 6.75 Å, all at 6.96 Å and half at 8.77 Å)", "energy_meV_per_magnetic_atom": -0.5}, {"order": "spins opposed in half of the Eu–Eu pairs at 4.53 Å, half at 5.33 Å, all at 6.75 Å, all at 6.96 Å and half at 8.77 Å", "energy_meV_per_magnetic_atom": -0.3}, {"order": "spins opposed in none of the Eu–Eu pairs at 4.53 Å, none at 5.33 Å, none at 6.75 Å, none at 6.96 Å and all at 8.77 Å", "energy_meV_per_magnetic_atom": -0.3}, {"order": "spins opposed in none of the Eu–Eu pairs at 4.53 Å, all at 5.33 Å, all at 6.75 Å, none at 6.96 Å and none at 8.77 Å", "energy_meV_per_magnetic_atom": -0.2}, {"order": "parallel spins", "energy_meV_per_magnetic_atom": 0}]}, "ground_state": {"method": "r²SCAN+rVV10", "program": "dft", "energy_above_hull_meV_per_atom": 4}, "notes_on_the_results": {"notes": ["By their coarse meshes of k-points, the list's energies can be several meV off.", "The lowest orders that were compared lie within 1 meV per magnetic atom of each other, so in this method the crystal would order only below about 10 K, if at all, unless other pairs of spins couple more strongly.", "The magnetic order is undecided, since the lowest states are too close to rank with confidence. One of them has a net moment of 7.0 μB per formula unit, and the values are for another. Spins are opposed in half of the Eu–Eu pairs at 4.53 Å and in half at 5.33 Å. The spins form (010) layers 3.5 Å apart, two up and two down. The pairs that Se bridges at over 140° are Eu–Se–Eu at 6.75 Å (150°), all parallel; and Eu–Se–Eu at 6.96 Å (148°), all opposed.", "This is the lowest state found from ten collinear starts. The list's distances and energies, per Eu, are from rougher runs with fewer k-points, on the structure relaxed from parallel spins. With the full k-points, and relaxed only where that promised a gain, this state lies 0.4 meV per Eu below parallel spins. Relaxing this order promised next to no gain, so its structure is the one to which the parallel start relaxed. The list leaves out further states, from +0.1 up."]}}